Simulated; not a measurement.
{"subject": "Segregation of Sb to the coincidence interface of Mo(001) with TiN(001)", "series": ["Guests at the coincidence interface of Mo(001) with TiN(001), in which the guest changes", "Sb at the interfaces of Mo (bcc), in which the other material or the faces that meet changes"], "method": "Plane-wave PAW r²SCAN, at a cutoff of 510 eV, with no spin–orbit coupling, zero-point energy or entropy. The periodic cell has 146 sites and one guest for every 0.79 nm² of the interface, 8.9 Å from its images. Its size is fixed, and its second interface, whose atoms are held, is 15.0 Å away across the Mo. The learned potential PET-MAD proposed forms at the interface from 28 starts. r²SCAN relaxed 5 of those forms, mostly the likeliest to be lowest. The perfect crystal, in a cell of 128 sites, was searched likewise. The starts had the guest both on sites and in holes, and an atom that it replaces goes to the perfect crystal. The interface has more symmetry than the whole cell, so some of the forms that were relaxed may be near copies. Only the lowest of any that match is listed. A guest beside a vacancy wasn't tried, and a large one may lie lower there. Nor was it tried on the sites of the TiN or inside that, where it may lie lower. Relaxations ran to 0.015 eV/Å, looser than the program's default, on 5 k-points with a Gaussian smearing of 0.25 eV. Each energy is a single point on 33 k-points, at a smearing of 0.15 eV, with a search for lower electronic states, extrapolated to no smearing. In those the program solves a few k-points and interpolates to the rest, which isn't its default, and the search's trials take a coarser mesh. The other cells' meshes are about as dense. The other methods are such single points on r²SCAN's lowest structures, scaled to their own volume of Mo: PBEsol (480 eV, lengths × 0.9932) and RPBE (480 eV, lengths × 1.008). Neighbours are an element's atoms up to 1.25 times as far as its nearest. A segregation energy is a form's energy less that of the guest's lowest form in the perfect crystal, so a negative one means that the interface binds it. Whether the guest would dissolve or precipitate isn't tested.", "known_errors": "In our tests on 6 cases at interfaces, twice the area moved the lowest segregation energy by 0.04 eV on average (8% of the mean size, and at most 0.11 eV), and the change in the work of separation by 0.07 eV on average (8% of the mean size, and at most 0.18 eV). Harder searches on other potentials found a form over 0.05 eV lower, in the bulk or at the interface, in none of 20 random cases, and on the faces in 4 of 20. None of those tests had a compound wire or SiO2. ", "lab_check": "Too few measurements could be compared to pass or fail our segregation energies at interfaces. Against the only one, a loosely measured enthalpy at Al's interface with Al₂O₃, r²SCAN bound the guest too weakly, by 57% of the measured size.", "clean_interface": {"method": "r²SCAN", "surface_cells_of_wire_and_partner": [8, 9], "angle_between_their_shortest_lattice_vectors_deg": 45.0, "wire_strain_percent": 0, "partner_principal_strains_percent": [-0.7, -0.7], "wire_thickness_A": 15.0, "partner_thickness_A": 8.7, "wire_atoms_in_a_full_layer": 8, "wire_atoms_added_at_the_interface": 2, "wires_outer_layers": [{"atoms": 10, "spacing_from_the_partners_first_layer_A": 2.23}], "pairs_across_the_interface": {"Mo-N": {"shortest_A": 2.03, "within_2.7_A": {"pairs_per_nm2": 11.3, "mean_A": 2.19}}, "Mo-Ti": {"shortest_A": 2.56, "within_3.77_A": {"pairs_per_nm2": 46.6, "mean_A": 3.04}}}, "work_of_separation_J_m2": 2.38, "parted_face": "The faces keep the interface's own arrangement or number of atoms, so they aren't both perfect.", "work_of_adhesion_against_a_perfect_face_J_m2": 2.26, "work_of_parting_one_layer_within_the_wire_J_m2": 4.89, "found_by": "learned potentials' searches over translations and the number of the wire's atoms, with the lowest forms relaxed in r²SCAN. The orientation and termination were chosen, and the interface was kept sharp."}, "in_the_perfect_crystal": [{"form": "in place of Mo", "r²SCAN": {"site_without_the_guest": {"neighbours": "14 Mo at a mean 2.91 Å", "Voronoi_volume_A3": 15.6}, "guest_to_neighbours_A": {"Mo": [2.79, 2.79, 2.79, 2.79, 2.8, 2.8, 2.8, 2.8, 3.15, 3.15, 3.15, 3.15, 3.15, 3.15]}, "guest_Voronoi_volume_A3": 16.5, "largest_move_of_the_host_A": 0.07, "guest_Bader_charge_e": -0.5}}], "at_the_interface": [{"form": "in place of Mo, 1.8 Å from the plane", "r²SCAN": {"site_without_the_guest": {"neighbours": "1 Ti at a mean 2.56 Å, 9 Mo at a mean 2.73 Å and 4 N at a mean 3.54 Å", "Voronoi_volume_A3": 15.3}, "guest_to_neighbours_A": {"Mo": [2.76, 2.76, 2.76, 2.76, 2.9, 2.91, 2.91, 2.91, 2.93], "Ti": [2.8], "N": [3.35, 3.35, 3.36, 3.36]}, "guest_Voronoi_volume_A3": 17.6, "largest_move_of_the_host_A": 0.46, "guest_Bader_charge_e": -0.68, "segregation_energy_eV": -1.55}}, {"form": "in place of Mo, 1.2 Å from the plane", "r²SCAN": {"site_without_the_guest": {"neighbours": "1 N at a mean 2.32 Å, 7 Mo at a mean 2.81 Å and 4 Ti at a mean 3.15 Å", "Voronoi_volume_A3": 16.3}, "guest_off_that_site_A": 0.5, "guest_to_neighbours_A": {"Mo": [2.65, 2.65, 2.72, 2.72, 2.83, 2.83, 3.01, 3.06, 3.28], "Ti": [2.84], "N": [2.97, 3.6, 3.6]}, "guest_Voronoi_volume_A3": 17.3, "largest_move_of_the_host_A": 0.21, "guest_Bader_charge_e": -0.57, "segregation_energy_eV": -1.07}}, {"form": "in place of Mo, 1.3 Å from the plane (the roomiest site)", "r²SCAN": {"site_without_the_guest": {"neighbours": "1 N at a mean 2.35 Å, 9 Mo at a mean 3.00 Å and 4 Ti at a mean 3.19 Å", "Voronoi_volume_A3": 17.7}, "guest_to_neighbours_A": {"N": [2.68], "Mo": [2.77, 2.78, 2.78, 2.79, 3.2, 3.22, 3.22, 3.25, 3.25], "Ti": [3.29, 3.29, 3.31, 3.31]}, "guest_Voronoi_volume_A3": 19.3, "largest_move_of_the_host_A": 0.19, "guest_Bader_charge_e": -0.2, "segregation_energy_eV": 0.05}}, {"form": "in place of Mo, 0.8 Å from the plane (the tightest site)", "r²SCAN": {"site_without_the_guest": {"neighbours": "1 N at a mean 2.03 Å and 4 Mo at a mean 2.58 Å", "Voronoi_volume_A3": 15.1}, "guest_to_neighbours_A": {"N": [2.44], "Mo": [2.53, 2.61, 2.74, 2.74, 3.12, 3.12], "Ti": [2.93, 2.94, 3.24, 3.25]}, "guest_Voronoi_volume_A3": 17.1, "largest_move_of_the_host_A": 0.17, "guest_Bader_charge_e": -0.44, "segregation_energy_eV": 0.26}}], "lowest_form": {"segregation_energy_eV": {"r²SCAN": -1.55, "PBEsol": -1.43, "RPBE": -1.41}, "agreement": "The methods agree on the sign. In r²SCAN, PBEsol and RPBE the interface binds the guest. They span 0.14 eV, or 9% of the largest."}, "cohesion": {"method": "The cell is parted between its two materials by 13 Å of vacuum, with a dipole correction, and relaxed. The change in the work of separation is the guest's energy on the faces less that in its lowest form at the interface (Rice and Wang's measure), so a positive one strengthens it and a negative one embrittles it. This is ideal brittle parting, with no plasticity, and it matters only as far as the guest gathers there. r²SCAN relaxed 4 of the potential's forms on the faces. Some places that would also draw an added Mo atom out of the perfect crystal aren't counted for an added guest. The two materials stay joined at the cell's second interface.", "lab_check": "This sort missed its lab check, of the sign of a guest's effect on adhesion. With the guest in the lowest form that counted on either face, r²SCAN (in some cases r²SCAN+rVV10) had the right sign in 12 of 13 cases where it lowers a measured adhesion, and in 6 of 11 where it raises one (3 of 11 before we found values on oxides' faces unsound, and stopped counting them). With the guest kept on the wire's face those were 9 of 13 and 9 of 11. Most of the measurements are loose, and a bare face can be far more reactive than a real one.", "with_the_guest_on_the_face_of_the_wire": {"form": "in place of Mo, 0.4 Å beyond the outermost plane of the face of Mo", "r²SCAN": {"site_without_the_guest": {"neighbours": "5 Mo at a mean 2.62 Å"}, "guest_off_that_site_A": 0.39, "guest_to_neighbours_A": {"Mo": [2.83, 2.84, 2.84, 2.84, 3.06, 3.23]}, "largest_move_of_the_host_A": 0.11, "guest_Bader_charge_e": -0.59, "change_in_work_function_eV": 0.35, "segregation_energy_eV": -3.72}, "change_in_work_of_separation_eV_per_guest": {"r²SCAN": -2.17, "PBEsol": -2.12, "RPBE": -2.11}, "at_this_coverage": {"r²SCAN": {"J_m2": -0.44, "percent_of_the_clean_work": -18.4}}, "agreement": "The methods agree on the sign. In r²SCAN, PBEsol and RPBE it lowers the work of separation of the interface. They span 0.06 eV, or 3% of the largest."}, "with_the_guest_on_the_face_of_the_other_material": {"form": "added, 2.0 Å beyond the outermost plane of the face of TiN", "r²SCAN": {"guest_to_neighbours_A": {"N": [2.14]}, "largest_move_of_the_host_A": 0.11, "guest_Bader_charge_e": -0.27, "change_in_work_function_eV": 0.75, "segregation_energy_eV": -0.53}, "change_in_work_of_separation_eV_per_guest": {"r²SCAN": 1.02, "PBEsol": 1.16, "RPBE": 0.96}, "at_this_coverage": {"r²SCAN": {"J_m2": 0.21, "percent_of_the_clean_work": 8.6}}, "agreement": "The methods agree on the sign. In r²SCAN, PBEsol and RPBE it raises the work of this parting, which isn't the easiest. They span 0.20 eV, or 17% of the largest."}}, "structure": {"about": "The lowest form at the interface, relaxed in r²SCAN, in Å, from the guest outwards. The interface is normal to z.", "cell": [[6.301, 6.301, 0.0], [-6.301, 6.301, 0.0], [-0.391, -0.391, 23.641]], "atoms": "Sb 0.00 0.00 0.00; Mo 1.68 1.68 -1.40; Mo -1.69 1.68 -1.39; Mo 1.68 -1.69 -1.40; Mo -1.68 -1.68 -1.40; Ti 0.00 0.00 2.80; Mo 0.00 2.88 0.35; Mo 2.88 0.00 0.35; Mo 0.00 -2.89 0.35; Mo -2.89 0.00 0.35; Mo 0.00 0.00 -2.93; N -2.12 0.00 2.59; N 0.00 -2.12 2.60; N 2.12 0.00 2.61; N 0.00 2.11 2.62; Ti -2.04 -2.04 2.78; Ti 2.04 2.04 2.79; Ti -2.04 2.04 2.79; Ti 2.04 -2.04 2.79; Mo 0.00 3.13 -2.96; Mo 3.13 0.00 -2.96; Mo -3.13 0.00 -2.96; Mo 0.00 -3.13 -2.96; Mo -2.23 4.07 0.81; Mo -4.07 2.23 0.80; Mo -2.24 -4.07 0.80; Mo -4.07 -2.24 0.80; N 0.00 0.00 4.85; Mo 1.57 1.57 -4.54; Mo -1.58 1.57 -4.54; Mo 1.57 -1.58 -4.54; Ti 0.00 4.25 2.76; Mo -1.58 -1.58 -4.55; Ti 4.25 0.00 2.76; Ti 0.00 -4.25 2.76; Ti -4.25 0.00 2.77; Mo 4.83 -1.47 -1.48; Mo 1.47 4.83 -1.48; Mo 4.83 1.47 -1.48; Mo -4.83 1.47 -1.48; Ti -2.10 0.00 4.84; Ti 0.00 -2.10 4.84; Ti 2.10 0.00 4.86; Ti 0.00 2.10 4.86; Mo 3.15 3.15 -2.96; Mo -3.15 3.15 -2.96; N -2.10 -4.20 2.82; N -4.20 -2.10 2.82; N -4.20 2.10 2.82; N -2.10 4.20 2.83; N -2.10 -2.10 4.83; N -2.10 2.10 4.86; N 2.10 2.10 4.86; N 2.10 -2.10 4.86; Mo 0.00 0.00 -6.07; Mo -6.30 0.00 0.35; N -4.20 0.00 4.86; N 0.00 -4.20 4.86; N 4.20 0.00 4.88; N 0.00 4.20 4.88; Mo 4.72 -1.58 -4.54; Ti -2.10 -4.21 4.84; Ti -4.20 -2.10 4.84; Mo 4.72 1.58 -4.56; Mo 1.58 4.72 -4.56; Mo 1.58 -4.72 -4.56; Ti -4.20 2.10 4.86; Ti -2.10 4.20 4.86; N -6.30 0.00 2.68; Mo 3.14 0.00 -6.09; Mo 0.00 3.14 -6.09; Mo -3.14 0.00 -6.10; Mo 0.00 -3.14 -6.10; Ti -0.01 -0.01 6.93; Mo 0.00 6.30 -3.02; N -2.10 0.01 6.97; N 0.01 -2.10 6.97; N 0.00 2.10 6.97; N 2.11 0.00 6.97; Mo 3.15 3.15 -6.09; Mo -3.16 3.15 -6.09; Ti -2.11 -2.11 6.98; Ti 2.12 2.12 6.98; Ti 2.13 -2.10 7.00; Ti -2.10 2.13 7.00; Ti -6.30 0.00 4.91; Mo 1.57 1.57 -7.70; Mo -1.58 1.57 -7.70; Mo 1.57 -1.58 -7.71; Mo -1.58 -1.58 -7.72; Ti -0.02 -4.18 6.99; Ti -4.18 -0.02 6.99; Ti -0.02 4.20 7.04; Ti 4.20 -0.02 7.04; N -4.20 2.10 6.97; N -4.21 -2.10 7.00; N -2.10 -4.21 7.00; N -2.09 4.21 7.02; Mo 6.30 0.00 -6.10; Mo -1.58 4.72 -7.65; N -0.01 -0.01 9.14; Mo 1.58 4.72 -7.70; Mo 4.72 1.58 -7.70; Mo -4.73 1.57 -7.71; Mo -0.01 -0.01 -9.24; Ti 0.05 2.04 9.04; Ti 2.04 0.05 9.04; Ti -2.09 0.02 9.05; Ti 0.02 -2.09 9.05; N -6.30 0.00 6.98; N -2.09 -2.09 8.94; N 2.13 2.13 9.13; N -2.12 2.12 9.14; N 2.12 -2.12 9.14; Mo 3.13 0.01 -9.23; Mo 0.01 3.13 -9.23; Mo -3.14 0.00 -9.25; Mo 0.00 -3.14 -9.25; N -4.16 -0.01 9.14; N -0.01 -4.16 9.14; N -0.03 4.19 9.25; N 4.19 -0.03 9.25; Ti -4.24 2.06 9.04; Mo -3.16 3.14 -9.24; Mo 3.16 3.16 -9.24; Ti -2.09 4.21 9.14; Ti -4.25 -2.09 9.14; Ti -2.09 -4.25 9.14; Ti -6.23 0.07 9.01; Mo 1.57 1.56 -10.86; Mo -1.57 1.56 -10.87; Mo 1.56 -1.57 -10.88; Mo -1.58 -1.58 -10.92; Mo 0.01 6.31 -9.23; Mo -0.33 -0.33 11.29; Mo -0.49 2.99 11.34; Mo 2.99 -0.50 11.34; Mo -1.58 4.72 -10.68; Mo -3.65 -0.35 11.29; Mo -0.35 -3.65 11.29; Mo 2.66 2.66 11.28; Mo 1.60 4.73 -10.83; Mo 4.73 1.60 -10.83; Mo -4.73 1.57 -10.87; Mo -3.38 2.92 11.30; Mo -0.57 5.73 11.37"}, "run_times": ["relaxations with the learned potential PET-MAD, which propose the guest's sites, 3 runs (128 to 146 atoms): 89 to 301 s each on 16 vCPUs (AMD EPYC, Intel Xeon).", "r²SCAN relaxation, 11 runs (128 to 146 atoms): 151 to 1,244 s each on 8 vCPUs (AMD EPYC, AMD EPYC 9755, Intel Xeon).", "r²SCAN single point, with a search for lower electronic states, in the DFT code, 3 runs (128 to 146 atoms): 35 to 78 s each on one H200.", "r²SCAN single point, with a search for lower electronic states, in the DFT code, 6 runs (128 to 146 atoms): 35 to 47 s each on one H100.", "PBEsol stresses of the perfect crystal, for its lattice, in the DFT code (1 atoms): 5 s on 16 vCPUs (AMD EPYC).", "PBEsol single point, with a search for lower electronic states, in the DFT code, 3 runs (128 to 146 atoms): 269 to 474 s each on 16 vCPUs (AMD EPYC, Intel Xeon).", "RPBE stresses of the perfect crystal, for its lattice, in the DFT code (1 atoms): 4 s on 16 vCPUs (AMD EPYC).", "RPBE single point, with a search for lower electronic states, in the DFT code, 3 runs (128 to 146 atoms): 164 to 463 s each on 16 vCPUs (AMD EPYC, Intel Xeon).", "PBEsol single point, with a search for lower electronic states, in the DFT code, 5 runs (146 to 147 atoms): 28 to 45 s each on one H100.", "RPBE single point, with a search for lower electronic states, in the DFT code, 2 runs (146 atoms): 24 to 34 s each on one H200.", "r²SCAN relaxation (146 atoms): 21 s on one H200.", "r²SCAN relaxation, 5 runs (146 to 147 atoms): 481 to 865 s each on 16 vCPUs (AMD EPYC, Intel Xeon).", "r²SCAN single point, with a search for lower electronic states, in the DFT code, 3 runs (146 to 147 atoms): 1,623 to 3,600 s each on 16 vCPUs (AMD EPYC, Intel Xeon).", "RPBE single point, with a search for lower electronic states, in the DFT code, 3 runs (146 to 147 atoms): 35 to 48 s each on one H100."]}